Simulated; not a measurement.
{"material": "amorphous SiO₂/largely crystalline HfO₂ with an oxide layer of 50% B and 50% Bi", "family": "dipole layers between amorphous silica and largely crystalline hafnia", "design": {"dopant": "Bi", "codopant": "B", "share": 50}, "added_cations_1e14_per_cm2": {"B": 3.63, "Bi": 3.63}, "method": "Learned potentials made this structure. NEP89 quenched the two films, and PET-MAD relaxed them, and then, with every mass set to 25 u, melted the middle of the stack at 5000 K, held it at 3200 K for 4.5 ps, cooled it to 1400 K in 9 ps and then to 100 K, and relaxed it. r²SCAN at 500 eV (PAW, Γ point, dipole correction) then relaxed it for up to 12 steps, towards 0.12 eV/Å. Atoms tagged 0 stayed where the potentials put them, and those tagged 2 moved as one body. The undoped stacks' and crystalline oxides' values were calculated beforehand in the DFT code, with the same PAW files. A threshold shift is the vacuum step of a blank, which is the same stack with a layer of HfO₂, less this stack's.", "check_against_measurements": "This method missed its check: for six elements, differences between mean shifts were 0.32 V off, where 0.25 was allowed and predicting no change gives 0.44. That supports a large change's direction, and not its size. The other quantities are unchecked. No measured shift was compared for B. No measured shift was compared for Bi.", "limits": "There is no silicon channel, gate metal or fixed charge, and the layer was put at the interface by hand. The potentials have no explicit long-range electrostatics. PET-MAD's energies favour large dipoles more than r²SCAN's do, so it probably exaggerates differences between layers. The slab's free faces can set its gap. The melt's height is fixed by an assumed volume for each oxide, which the added thickness mostly repeats.", "note": "This is one small glass. Its step scatters from glass to glass by 0.6 to 1.2 V, depending on the layer, so only the mean of many is a prediction. A state's shares are as the DFT code divides it among the atoms, and another division would give other shares.", "zero_of_the_shifts": "The blank only adds HfO₂ to HfO₂, which should shift nothing, yet its vacuum step lies 0.26 ± 0.05 V from that of the stack with no layer, for an unknown cause. So the zero of these shifts is unsure by about that much, and those from the blank were mostly more negative than the measured ones.", "threshold_shift_of_all_cells_V": {"mean": -0.601, "standard_error": 0.066, "cells": 128, "mean_from_the_stack_with_no_layer": -0.336}, "r2SCAN": {"vacuum_step_hafnia_less_silica_eV": -0.873, "slab_gap_eV": 3.964, "highest_filled_state_shares": {"Si": 0.0, "O": 0.95, "Hf": 0.05, "B": 0.0, "Bi": 0.0}, "lowest_empty_state_shares": {"Si": 0.01, "O": 0.46, "Hf": 0.08, "B": 0.02, "Bi": 0.43}, "threshold_shift_V": 0.252, "largest_force_left_eV_per_angstrom": 0.091, "dopants": {"B": {"effective_coordination_number": 2.74, "oxygen_bond_angstrom": 1.352, "share_of_its_oxygens_on_Si": 0.27, "share_of_its_oxygens_on_Hf": 0.64}, "Bi": {"effective_coordination_number": 3.65, "oxygen_bond_angstrom": 2.223, "share_of_its_oxygens_on_Si": 0.4, "share_of_its_oxygens_on_Hf": 0.53}}, "Si_O_Si_bridges": 43, "oxygens_on_one_Si": 11, "O_O_bonds": 0}, "structure_from_the_learned_potentials": {"cell_angstrom": [10.5, 10.5, 30.0], "elements": "Si O O Si Si O O O O Si O O O Si O Si O Si O O O O Si O Si Si Si Si O O Si O O O Si Si Si Si O O O O Si O O O Si O O O O O O O O Si O O O O O O O O O Si O Si O Si O Si O O O Hf O O Hf O Hf Hf Hf O O Hf Hf O Hf O O O Hf O Hf O O O O O Hf Hf O O Hf O Hf O O O O O O Hf Hf O O Hf O O O O O Hf O Hf O O O Hf O Hf O O O Hf Hf O O Hf O O O O O O B Bi O O B O O Bi B Bi O O O B O O Bi O", "tags": "01111010111010101101110001110011001101001000010100111111110111100010000121221121212121122221121111212221221111211112212212112222221221121211212111111111111111111111", "positions_angstrom": [[6.169, 8.598, 8.875], [0.619, 10.305, 11.933], [9.917, 3.176, 10.188], [9.676, 9.897, 11.357], [6.025, 4.364, 15.604], [3.147, 6.063, 7.116], [3.71, 5.248, 10.783], [7.966, 6.501, 6.372], [5.187, 8.254, 10.115], [7.747, 5.945, 12.101], [7.634, 4.613, 15.459], [3.481, 0.656, 8.536], [5.261, 5.82, 15.394], [1.668, 5.991, 7.806], [6.507, 4.801, 12.296], [1.436, 3.488, 6.507], [2.393, 9.856, 13.898], [1.506, 0.468, 13.108], [7.749, 8.847, 9.066], [10.248, 4.505, 15.168], [4.869, 1.204, 10.589], [2.834, 7.54, 11.441], [9.06, 3.06, 6.852], [9.16, 4.525, 7.497], [2.323, 1.757, 8.723], [10.379, 4.155, 11.469], [4.738, 5.073, 12.107], [2.342, 6.134, 10.736], [2.502, 4.258, 5.494], [5.231, 5.897, 5.716], [8.642, 7.714, 9.811], [8.521, 2.68, 13.874], [0.892, 1.212, 9.245], [1.892, 6.64, 9.286], [4.433, 7.934, 11.502], [8.896, 3.593, 15.203], [6.396, 6.218, 6.86], [3.889, 9.28, 13.984], [6.425, 4.864, 7.797], [9.197, 1.808, 7.886], [9.051, 4.984, 11.971], [5.918, 7.503, 7.715], [6.14, 3.351, 7.22], [2.119, 2.193, 7.171], [5.834, 2.175, 8.29], [2.838, 2.704, 9.96], [3.899, 4.96, 6.143], [4.543, 9.215, 12.498], [10.445, 3.09, 5.912], [4.702, 3.563, 6.471], [2.838, 7.909, 18.206], [2.677, 1.43, 12.371], [1.015, 5.337, 11.221], [0.532, 3.278, 12.63], [5.218, 6.713, 12.186], [3.676, 2.163, 11.261], [4.541, 3.314, 12.022], [9.138, 0.614, 10.379], [7.493, 2.953, 6.338], [3.691, 5.238, 13.432], [7.657, 6.816, 10.731], [9.84, 8.5, 10.547], [0.445, 0.962, 14.267], [9.209, 6.753, 8.704], [0.376, 6.528, 6.885], [5.028, 0.92, 8.954], [8.632, 9.494, 12.578], [9.854, 1.72, 9.368], [5.696, 10.062, 8.454], [9.309, 6.097, 7.255], [1.32, 4.409, 7.867], [3.761, 6.177, 14.779], [7.385, 10.078, 22.689], [8.949, 6.26, 17.434], [2.131, 2.343, 24.454], [5.635, 3.714, 22.979], [7.694, 8.598, 18.633], [9.094, 3.501, 20.86], [3.887, 6.298, 24.082], [1.898, 8.853, 20.766], [2.135, 3.713, 22.981], [5.81, 9.908, 19.072], [9.134, 8.964, 22.982], [1.971, 2.44, 16.497], [5.638, 5.152, 24.505], [7.439, 2.072, 20.351], [0.609, 7.267, 20.392], [7.383, 7.552, 22.497], [0.387, 6.299, 24.082], [0.382, 7.551, 22.497], [9.135, 7.594, 24.455], [3.805, 0.242, 19.235], [9.139, 0.617, 15.307], [5.636, 10.402, 24.504], [2.174, 4.609, 19.249], [3.978, 5.869, 18.669], [3.825, 3.322, 18.962], [7.519, 3.476, 18.87], [2.132, 7.592, 24.457], [7.426, 0.606, 18.838], [2.134, 8.963, 22.983], [7.386, 6.299, 24.081], [3.88, 7.551, 22.498], [4.824, 10.301, 14.834], [0.385, 1.05, 24.079], [0.385, 10.077, 22.691], [0.212, 2.226, 20.42], [5.542, 3.22, 14.587], [0.293, 3.62, 18.95], [0.255, 8.506, 18.627], [0.381, 2.301, 22.495], [0.819, 5.977, 18.493], [5.646, 3.951, 17.083], [9.061, 4.838, 18.982], [7.578, 7.498, 20.413], [9.135, 10.402, 24.505], [3.878, 2.301, 22.496], [5.608, 4.481, 18.932], [0.386, 4.828, 22.692], [2.136, 10.401, 24.505], [2.128, 3.019, 20.779], [5.632, 2.344, 24.45], [1.922, 5.787, 20.74], [2.105, 9.661, 18.908], [2.138, 5.151, 24.506], [3.885, 1.05, 24.08], [9.132, 2.344, 24.451], [3.885, 4.827, 22.691], [5.632, 7.594, 24.453], [9.135, 3.715, 22.979], [9.123, 0.963, 20.576], [7.386, 1.05, 24.078], [3.884, 10.077, 22.691], [9.308, 6.212, 20.399], [5.737, 0.924, 20.582], [5.634, 8.965, 22.98], [4.041, 1.999, 20.43], [7.38, 2.303, 22.494], [5.619, 3.446, 20.778], [9.265, 10.081, 18.999], [9.136, 5.152, 24.505], [9.198, 8.76, 20.778], [7.386, 4.83, 22.689], [6.936, 5.934, 19.347], [0.706, 0.62, 19.266], [2.121, 10.464, 16.927], [8.389, 8.455, 13.538], [1.605, 3.746, 14.472], [7.024, 0.678, 14.914], [5.185, 7.917, 18.172], [6.019, 10.445, 15.511], [9.094, 2.387, 16.271], [6.192, 9.838, 16.731], [0.337, 7.098, 16.841], [4.006, 7.227, 18.345], [6.602, 2.241, 13.127], [9.477, 10.272, 17.0], [8.527, 8.856, 14.837], [8.018, 7.14, 13.236], [2.021, 1.199, 16.669], [5.969, 8.756, 20.705], [3.815, 7.799, 14.648], [7.07, 7.739, 16.744], [2.435, 5.703, 15.584]]}, "structure_after_r2SCAN": {"cell_angstrom": [10.5, 10.5, 30.0], "elements": "Si O O Si Si O O O O Si O O O Si O Si O Si O O O O Si O Si Si Si Si O O Si O O O Si Si Si Si O O O O Si O O O Si O O O O O O O O Si O O O O O O O O O Si O Si O Si O Si O O O Hf O O Hf O Hf Hf Hf O O Hf Hf O Hf O O O Hf O Hf O O O O O Hf Hf O O Hf O Hf O O O O O O Hf Hf O O Hf O O O O O Hf O Hf O O O Hf O Hf O O O Hf Hf O O Hf O O O O O O B Bi O O B O O Bi B Bi O O O B O O Bi O", "tags": "01111010111010101101110001110011001101001000010100111111110111100010000121221121212121122221121111212221221111211112212212112222221221121211212111111111111111111111", "positions_angstrom": [[6.169, 8.598, 8.875], [0.819, 10.219, 11.853], [9.922, 3.196, 10.132], [9.832, 9.878, 11.332], [6.321, 4.315, 15.391], [3.147, 6.063, 7.116], [3.828, 5.276, 10.703], [7.966, 6.501, 6.372], [5.206, 8.224, 10.1], [7.868, 5.924, 12.078], [7.899, 4.631, 15.091], [3.481, 0.656, 8.536], [5.481, 5.73, 15.267], [1.668, 5.991, 7.806], [6.625, 4.793, 12.208], [1.436, 3.488, 6.507], [2.605, 9.828, 13.853], [1.707, 0.397, 13.023], [7.749, 8.847, 9.066], [10.507, 4.417, 14.882], [4.923, 1.179, 10.574], [2.914, 7.517, 11.451], [9.06, 3.06, 6.852], [9.16, 4.525, 7.497], [2.323, 1.757, 8.723], [10.481, 4.127, 11.412], [4.868, 5.052, 12.029], [2.436, 6.126, 10.707], [2.502, 4.258, 5.494], [5.231, 5.897, 5.716], [8.673, 7.738, 9.798], [8.719, 2.639, 13.582], [0.892, 1.212, 9.245], [1.892, 6.64, 9.286], [4.515, 7.901, 11.505], [9.129, 3.555, 14.897], [6.396, 6.218, 6.86], [4.09, 9.216, 13.989], [6.425, 4.864, 7.797], [9.197, 1.808, 7.886], [9.19, 4.994, 11.939], [5.918, 7.503, 7.715], [6.14, 3.351, 7.22], [2.119, 2.193, 7.171], [5.834, 2.175, 8.29], [2.88, 2.711, 9.936], [3.899, 4.96, 6.143], [4.707, 9.175, 12.488], [10.445, 3.09, 5.912], [4.702, 3.563, 6.471], [3.429, 7.776, 17.913], [2.83, 1.416, 12.336], [1.141, 5.302, 11.225], [0.69, 3.162, 12.465], [5.317, 6.69, 12.174], [3.764, 2.179, 11.21], [4.65, 3.322, 11.922], [9.211, 0.614, 10.431], [7.493, 2.953, 6.338], [3.82, 5.183, 13.366], [7.729, 6.842, 10.747], [9.913, 8.511, 10.473], [0.664, 0.949, 14.15], [9.209, 6.753, 8.704], [0.376, 6.528, 6.885], [5.028, 0.92, 8.954], [8.863, 9.458, 12.606], [9.854, 1.72, 9.368], [5.696, 10.062, 8.454], [9.309, 6.097, 7.255], [1.32, 4.409, 7.867], [3.969, 6.094, 14.724], [8.04, 9.91, 22.456], [9.549, 6.08, 17.188], [2.786, 2.174, 24.222], [6.29, 3.546, 22.746], [8.336, 8.462, 18.399], [9.732, 3.368, 20.622], [4.542, 6.129, 23.849], [2.553, 8.701, 20.524], [2.79, 3.544, 22.749], [6.41, 9.785, 18.876], [9.789, 8.796, 22.749], [2.358, 2.312, 16.238], [6.292, 4.984, 24.273], [8.063, 1.934, 20.123], [1.238, 7.13, 20.158], [8.038, 7.384, 22.265], [1.042, 6.131, 23.849], [1.037, 7.383, 22.265], [9.79, 7.425, 24.222], [4.415, 0.119, 19.018], [9.424, 0.551, 15.202], [6.291, 10.234, 24.272], [2.798, 4.51, 19.012], [4.58, 5.756, 18.466], [4.443, 3.2, 18.735], [8.12, 3.358, 18.658], [2.787, 7.424, 24.224], [8.045, 0.46, 18.646], [2.789, 8.795, 22.75], [8.041, 6.131, 23.848], [4.534, 7.383, 22.266], [5.092, 10.163, 14.837], [1.04, 0.881, 23.847], [1.04, 9.908, 22.459], [0.858, 2.108, 20.18], [5.763, 3.145, 14.444], [0.913, 3.499, 18.702], [0.875, 8.41, 18.413], [1.036, 2.132, 22.263], [1.423, 5.885, 18.292], [6.207, 3.868, 16.897], [9.674, 4.696, 18.759], [8.221, 7.368, 20.191], [9.79, 10.234, 24.272], [4.533, 2.132, 22.263], [6.223, 4.371, 18.747], [1.041, 4.66, 22.459], [2.79, 10.233, 24.273], [2.763, 2.91, 20.554], [6.287, 2.176, 24.218], [2.561, 5.659, 20.518], [2.736, 9.524, 18.68], [2.792, 4.983, 24.274], [4.54, 0.882, 23.847], [9.787, 2.176, 24.218], [4.54, 4.659, 22.459], [6.287, 7.425, 24.22], [9.79, 3.546, 22.747], [9.764, 0.849, 20.345], [8.04, 0.882, 23.845], [4.539, 9.908, 22.459], [9.932, 6.085, 20.161], [6.353, 0.806, 20.358], [6.289, 8.796, 22.748], [4.655, 1.872, 20.197], [8.035, 2.135, 22.262], [6.243, 3.312, 20.558], [9.899, 9.958, 18.813], [9.791, 4.984, 24.272], [9.839, 8.623, 20.56], [8.041, 4.661, 22.457], [7.551, 5.832, 19.11], [1.355, 0.491, 19.064], [2.674, 10.358, 16.708], [8.622, 8.39, 13.524], [1.839, 3.604, 14.257], [7.285, 0.576, 14.719], [5.776, 7.808, 18.056], [6.35, 10.309, 15.394], [9.277, 2.377, 16.01], [6.681, 9.701, 16.573], [0.944, 6.978, 16.609], [4.598, 7.114, 18.147], [6.788, 2.1, 13.006], [10.034, 10.273, 16.817], [8.841, 8.758, 14.824], [8.173, 7.11, 13.224], [2.486, 1.082, 16.452], [6.63, 8.633, 20.503], [3.953, 7.717, 14.601], [7.638, 7.543, 16.59], [2.688, 5.578, 15.579]]}, "run_times": ["melt and quench of 2 cells with the learned potential PET-MAD, 64 runs (164 atoms): 2,165 to 8,249 s each on 4 vCPUs (AMD EPYC, Intel Xeon).", "r²SCAN relaxation, 128 runs (164 atoms): 113 to 926 s each on 16 vCPUs (AMD EPYC, Intel Xeon).", "HSE06 single point, 4 runs (164 atoms): 850 to 1,168 s each on 16 vCPUs (Intel Xeon)."]}